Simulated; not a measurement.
{"formula": "Al4SnS7", "space_group": "Pmn2_1", "property": "refractive index and optical absorption", "method": {"name": "r²SCAN by independent particles, moved to HSE06's gap, without excitons, local fields, phonons or spin–orbit coupling", "program": "dft", "known_error": "In our tests on 54 crystals with direct gaps over 1.2 eV, it missed the refractive index measured below the gap by 3% on average, while Abbe numbers were about a quarter too high, and absorption near the edge was often only half the measured."}, "notes": ["The onsets share the error of HSE06's gap. In our tests on 150 semiconductors to which it gave 1 to 4 eV, HSE06 missed the measured gap by 0.3 eV on average, and was up to about 1 eV too narrow in ionic ones.", "Coordinates of k are in the reciprocal axes of the conventional cell.", "The remaining notes are on the crystal's structure and ground state.", "The crystal lies 8 meV per atom above another structure of this formula, one built by analogy with a form of Ga₄SnS₇, in space group Pc.", "The gap in r²SCAN is typically 20 to 30% too narrow, by our tests."], "caution": "Some of these results are doubtful; see the notes after them.", "values": {"refractive_index_at_long_wavelengths": 2.21, "electronic_permittivity": 4.9, "refractive_index_at_589_nm": 2.31, "refractive_index_at_589_nm_by_polarisation": {"along a": 2.31, "along b": 2.28, "along c": 2.34}, "birefringence_at_long_wavelengths": 0.046, "birefringence_at_589_nm": 0.059, "abbe_number": 17, "onset_of_direct_absorption_at_1_per_μm_eV": 3.98, "onset_above_band_gap_eV": 0.11, "onset_of_direct_absorption_at_10_per_μm_eV": 4.18, "direct_absorption_at_589_nm_per_μm": 0, "efficiency_of_an_ideal_solar_cell_0.5_μm_thick_by_direct_absorption_percent": 0.0}, "structure": {"cell": {"a": 14.981, "b": 6.389, "c": 5.983}, "sites": [["Al", "4b", 0.1231, 0.1596, 0], ["Al", "4b", 0.2465, 0.68, 0.0077], ["Sn", "2a", 0, 0.4821, 0.5304], ["S", "2a", 0, 0.3426, 0.1028], ["S", "4b", 0.1207, 0.1869, 0.6194], ["S", "4b", 0.1242, 0.8347, 0.1188], ["S", "4b", 0.2464, 0.338, 0.1242]], "relaxed_in": "r²SCAN", "starting_structure": "a calculated one from the Alexandria database"}, "ground_state": {"method": "r²SCAN", "program": "dft", "energy_above_hull_meV_per_atom": 8, "magnetic_order": "none"}, "notes_on_the_results": {"notes": ["Every transition is moved up by 0.53 eV, which makes the least direct gap 3.92 eV, as in HSE06. The band gap in HSE06 is 3.87 eV, and without phonons nothing is absorbed between the two.", "The transition across r²SCAN's least direct gap, at a point near k = (0, 0, 0.33), is weak: its Kane energy 2|p|²/m is 0.07 eV, as a mean over polarisations (0.00 along a, 0.00 along b and 0.20 along c). The first transition at that point whose mean Kane energy is 1 eV or more lies 0.55 eV higher.", "The polarisations' onsets lie close together: their spread, from where one reaches 1 per μm to where all do, is 0.04 eV.", "Up to 11 eV, the mean ε₂, smoothed by 0.1 eV, has peaks of 4.3 at 4.6 eV, 5.8 at 5.3 eV and 8.2 at 7.5 eV.", "Spin–orbit coupling, which is left out, narrows the least direct gap by 0.07 eV, and may move the onsets by as much."]}, "run_times": {"this_property": ["HSE06 single point with band energies (24 atoms, 12 k-points, bands at 10 k-points): 43 s on 16 vCPUs (AMD EPYC).", "r²SCAN single point with independent-particle optics (24 atoms, 32 k-points, 16-point k-mesh for the optics, 173 bands, k·p interpolation between the k-points): 1.8 min on 4 vCPUs (AMD EPYC).", "r²SCAN single point with independent-particle optics (24 atoms, 32 k-points, 1 k-point for the optics, 47 empty bands): 50 s on 4 vCPUs (AMD EPYC).", "Together these used 22 vCPU-minutes."]}}